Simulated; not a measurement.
{"formula": "HfTi2NbC4", "space_group": "P2/m", "property": "Bader charges", "method": {"name": "r²SCAN, with Bader's analysis of the density", "program": "our DFT code", "known_error": "In our tests on over 100 crystals, our DFT code's and VASP's mean charges of an element differed by 0.01 e in the median, and by about 0.3 e at most, in perchlorates, where our DFT code's match a calculation with all the electrons."}, "notes": ["A Bader charge is not an oxidation state: in a salt it's usually smaller, and in an alloy it also counts how the atoms share the space.", "Our own script averages the atoms' charges, and gives any maximum of the density on a bond between two like atoms of a non-metal or metalloid to those atoms.", "Electrons between the atoms, as in an electride, count as an atom's unless the density has a maximum there.", "The values leave out spin–orbit coupling."], "values": {"mean_charges_e": {"Hf": 2.02, "Ti": 1.8, "Nb": 1.9, "C": -1.88}, "mean_basin_volumes_Å3": {"Hf": 10.6, "Ti": 8.0, "Nb": 10.8, "C": 12.7}}, "structure": {"cell": {"a": 5.431, "b": 3.15, "c": 5.459, "beta": 109.51}, "sites": [["Hf", "1a", 0, 0, 0], ["Ti", "1e", 0.5, 0.5, 0], ["Ti", "1g", 0.5, 0, 0.5], ["Nb", "1f", 0, 0.5, 0.5], ["C", "2m", 0.2571, 0, 0.7487], ["C", "2n", 0.2595, 0.5, 0.2573]], "relaxed_in": "r²SCAN", "starting_structure": "a calculated one from the Alexandria database"}, "ground_state": {"method": "r²SCAN", "program": "our DFT code", "energy_above_hull_meV_per_atom": 27, "magnetic_order": "none"}, "run_times": {"this_property": ["Our DFT code, r²SCAN single point with Bader charges (8 atoms, 960 k-points): 11 s on 16 vCPUs (AMD EPYC)."]}}